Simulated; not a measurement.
{"formula": "CsPbI2Br", "space_group": "Pnma", "property": "the band gap in the modified Becke–Johnson potential, a semilocal stand-in for a hybrid", "method": {"name": "the mBJ potential, starting from the crystal as relaxed in r²SCAN+rVV10", "program": "VASP 6.6.1", "run_in": "mBJ", "in_general": "Tran and Blaha's potential (2009) is made for gaps. It is self-consistent on the ground state's structure and magnetic order, without spin–orbit coupling. In our tests against measured gaps, it erred by 0.2 eV without bias for 29 common s–p semiconductors, where r²SCAN was 0.55 too low. mBJ averaged 0.7 too low for wide-gap insulators, 0.4 for empty d shells and 1.3 for copper(I). Open d shells can be far off. VASP gives the potential and its levels, and our own scripts find the band edges.", "caveats": ["The authors of mBJ fitted its two parameters to the measured band gaps of 23 solids, and this crystal may have been among them.", "The real perovskite has I and Br mixed. This is an ordered model of it."]}, "values": {"band_gap_in_mBJ_in_eV": 2.4, "excess_of_the_least_direct_gap_over_the_band_gap_in_mBJ_in_eV": 0}, "structure": {"cell": {"a": 8.96, "b": 11.59, "c": 8.555}, "sites": [["Cs", "4c", 0.0803, 0.25, 0.5038], ["Pb", "4a", 0, 0, 0], ["I", "8d", 0.2025, 0.5485, 0.6979], ["Br", "4c", 0.4802, 0.25, 0.5877]], "relaxed_in": "r²SCAN+rVV10", "starting_structure": "a guess, made by putting Br on a third of the I sites of the black orthorhombic CsPbI3 from the Crystallography Open Database"}, "notes_on_the_results": {"notes": ["Band gap in mBJ, by VASP, on the structure that r²SCAN+rVV10 gave: 2.40 eV, direct, at Γ.", "The potential's strength c, which follows from the cell's mean of |∇ρ|/ρ, is 1.29. Becke and Johnson's own potential has c = 1.", "Band gap in r²SCAN+rVV10 itself, by our DFT code in the ground state: 2.13 eV, direct, at Γ."]}, "run_times": {"this_calculation": ["VASP, mBJ ground state and band-edge search (20 atoms, 18 k-points): 47 min on 16 vCPUs (AMD EPYC)."]}}